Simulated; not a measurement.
{"formula": "Mg6Cu2Zn", "space_group": "Immm", "property": "Bader charges", "method": {"name": "r²SCAN, with Bader's analysis of the density", "program": "our DFT code", "known_error": "In our tests on over 100 crystals, our DFT code's and VASP's mean charges of an element differed by 0.01 e in the median, and by about 0.3 e at most, in perchlorates, where our DFT code's match a calculation with all the electrons."}, "notes": ["Sites are numbered by element in the order of the structure's list, and are given only where an element's atoms differ by 0.05 e or more.", "A Bader charge is not an oxidation state: in a salt it's usually smaller, and in an alloy it also counts how the atoms share the space.", "Our own script averages the atoms' charges, and gives any maximum of the density on a bond between two like atoms of a non-metal or metalloid to those atoms.", "Electrons between the atoms, as in an electride, count as an atom's unless the density has a maximum there."], "structure": {"cell": {"a": 8.182, "b": 8.612, "c": 9.487}, "sites": [["Mg", "8l", 0, 0.1979, 0.1671], ["Mg", "8m", 0.3065, 0, 0.2493], ["Mg", "8n", 0.3129, 0.2857, 0], ["Cu", "4e", 0.1713, 0, 0], ["Cu", "4i", 0, 0, 0.3739], ["Zn", "2b", 0, 0.5, 0.5], ["Zn", "2d", 0.5, 0, 0.5]], "relaxed_in": "r²SCAN", "starting_structure": "a calculated one from the Alexandria database"}, "values": {"mean_charges_e": {"Mg": 1.37, "Cu": -2.82, "Zn": -2.6}, "charges_of_unlike_sites_e": {"Mg1": 1.36, "Mg2": 1.34, "Mg3": 1.42, "Zn1": -1.55, "Zn2": -3.66}, "mean_basin_volumes_Å3": {"Mg": 8.5, "Cu": 37.1, "Zn": 41.8}}, "ground_state": {"method": "r²SCAN", "program": "our DFT code", "energy_above_hull_meV_per_atom": 36, "magnetic_order": "none"}, "run_times": {"this_property": ["Our DFT code, r²SCAN single point with Bader charges (18 atoms, 288 k-points): 23 s on 16 vCPUs (Intel Xeon)."]}}